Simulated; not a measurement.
{"formula": "V2OF5", "space_group": "P1", "property": "surface energy and band edges", "of": {"face": "(0 0 1)", "terminations": ["F, with V at 1.06 Å beneath it as cut", "F, with F at 0.87 Å beneath it as cut"]}, "method": {"name": "r²SCAN+U (U = 1 eV on V) on a slab", "program": "dft"}, "notes": ["The cut isn't flat, but goes round some atoms.", "The cut breaks 12.5 V–F (1.91 to 2.06 Å) bonds per nm², for the two new faces together.", "The slab's two sides differ, so its energy and stress are their means, and any pair of numbers is in the order of the terminations.", "With a U, the d or f electrons at a face may have several states, and no other was sought.", "The slab is bare and stoichiometric. A learned potential (PET-OMat) chose its cut.", "The remaining notes are on the crystal's structure and ground state.", "In our tests on five chlorides and bromides, the gap in r²SCAN with a U was up to 1.5 eV too narrow. We have tested no fluoride, whose gap may be several eV too narrow.", "r²SCAN+U can choose the wrong magnetic order, or give one to a crystal that really has none."], "caution": "Some of these results are doubtful; see the notes after them.", "structure": {"cell": {"a": 5.137, "b": 5.326, "c": 12.572, "alpha": 88.12, "beta": 89.51, "gamma": 61.28}, "sites": [["V", "1a", 0, 0, 0], ["V", "1a", 0.0073, 0.0062, 0.4883], ["V", "1a", 0.2976, 0.3724, 0.1596], ["V", "1a", 0.3248, 0.3466, 0.6648], ["V", "1a", 0.6417, 0.6897, 0.333], ["V", "1a", 0.6885, 0.6628, 0.821], ["O", "1a", 0.0941, 0.656, 0.0844], ["O", "1a", 0.2467, 0.8818, 0.3903], ["O", "1a", 0.9312, 0.5388, 0.7254], ["F", "1a", 0.064, 0.4758, 0.2861], ["F", "1a", 0.1288, 0.1323, 0.1195], ["F", "1a", 0.1874, 0.2234, 0.5468], ["F", "1a", 0.2582, 0.685, 0.5854], ["F", "1a", 0.387, 0.8237, 0.9413], ["F", "1a", 0.3938, 0.0069, 0.7453], ["F", "1a", 0.4619, 0.4734, 0.7838], ["F", "1a", 0.542, 0.5281, 0.2167], ["F", "1a", 0.5826, 0.0137, 0.2486], ["F", "1a", 0.6034, 0.1868, 0.0534], ["F", "1a", 0.7106, 0.3528, 0.4174], ["F", "1a", 0.7364, 0.1431, 0.6116], ["F", "1a", 0.7777, 0.8183, 0.4513], ["F", "1a", 0.8486, 0.8959, 0.8807], ["F", "1a", 0.9141, 0.3657, 0.9243]], "relaxed_in": "r²SCAN+U (U = 1 eV on V)", "starting_structure": "a calculated one from the Materials Project", "slab": {"atoms": 48, "thickness_A": 25.1, "surface_cell": {"a": 5.14, "b": 5.33, "gamma": 61.3}}}, "values": {"mean_surface_energy_J_per_m2": null, "ionisation_energy_eV": null, "electron_affinity_eV": null}, "ground_state": {"method": "r²SCAN+U", "program": "dft", "energy_above_hull_meV_per_atom": 0, "magnetic_order": "ferromagnetic", "kind_of_order_is_decided_in_this_method": false}, "notes_on_the_results": {"notes": ["Those differ slightly, which adds to the error of any difference between the runs, and can by itself fail a check.", "As cut, the slab has an electric field inside, from a polar cut or from charge that passes between its sides, and it wasn't relaxed. Another termination of this face needn't have one. Such a field tilts a slab's levels, and makes its energy depend on its thickness. So its figures are unreliable, and none is given as a value.", "The remaining notes are on the crystal's structure and ground state.", "The magnetic order is undecided, since the lowest states are too close to rank with confidence.", "The gap depends on the order: in r²SCAN+U and on the same k-points, another state, with a net moment of 1.0 μB per formula unit, has a gap that is 0.12 eV wider."], "on_the_method": {"known_error": "None applies, since it gives no value."}}, "run_times": {"this_property": ["The learned potential PET-OMat, first guess at the structure, which DFT may not use (24 atoms): 18 s on 4 vCPUs (AMD EPYC).", "The learned potential PET-OMat, screening and relaxations of candidate slabs, 5 runs (at most 96 atoms): from 1.8 min (1 face) to 9.7 min (16 faces) on 16 vCPUs, summing to 18 min.", "r²SCAN+U single point, 16 runs (spin-polarised): from 15 s (24 atoms, 48 k-points) to 17 min (120 atoms, 8 k-points, cell with vacuum) on 16 vCPUs, summing to 89 min.", "r²SCAN+U single point, 4 runs (120 atoms, spin-polarised, cell with vacuum): from 20 min (44 k-points) to 1.7 h (55 k-points) on 32 vCPUs, summing to 3.5 h.", "r²SCAN+U single point, unfinished (120 atoms, 44 k-points, spin-polarised, cell with vacuum): 48 min on 32 vCPUs (Intel Xeon).", "r²SCAN+U single point (48 atoms, 121 k-points, spin-polarised, cell with vacuum): 68 min on 32 vCPUs (AMD EPYC).", "r²SCAN+U relaxation in a fixed cell, 5 runs (spin-polarised): from 35 s (24 atoms, 48 k-points, 6 steps) to 22 min (72 atoms, 8 k-points, cell with vacuum, 31 steps) on 16 vCPUs, summing to 59 min.", "r²SCAN+U single point, with its SCF unconverged, 2 runs (120 atoms, 8 k-points, spin-polarised, cell with vacuum): 60 to 83 min each on 32 vCPUs.", "r²SCAN+U single point, out of memory (120 atoms, 8 k-points, spin-polarised, cell with vacuum): 13 s on 32 vCPUs (Intel Xeon).", "r²SCAN+U single point with band energies (24 atoms, 24 k-points, bands at 1 k-point, spin-polarised): 15 s on 16 vCPUs (AMD EPYC).", "HSE06 single point with band energies (24 atoms, 24 k-points, bands at 3 k-points, spin-polarised): 2.7 min on 16 vCPUs (AMD EPYC).", "Together these used 296 vCPU-hours.", "These runs were for 7 cuts of its faces together."]}}